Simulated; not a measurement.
{"series": "Scattering at one chosen face of each conductor, with a thin quenched layer of Ta", "what_changes": "the conductor, and with it the face", "about": "These values are gathered from the members' own records, and the series may have further members that aren't given here. A pair of members is compared in the methods that have both. The methods disagree on it if two put it in opposite orders, each by more than any stated margin, and it's otherwise too close to tell if one is within that margin. Signs are counted likewise. A percentage is null where the mean size is within the margin. Agreement between methods doesn't show that they're right.", "quantities": [{"quantity": "drift_lost", "methods_and_checks": ["Plane-wave PAW DFT in the DFT code gave the probabilities with which the face reflects each Bloch state at the Fermi level of a half-infinite crystal into each other one. Boltzmann's equation then gave what that costs a current along the face, with the crystal's own band velocities and one mean free path for all states. Nothing is fitted. Structures were relaxed in r²SCAN (with rVV10 under a sheet), in cells about 1 nm wide, but for steps and ordered layers. A learned potential first relaxed any defects and roughness, and annealed or melted any cover that was laid at random, which may have ordered. All methods share those structures. Faces and their endings were chosen by their geometry, and not by their energies. drift_lost is 0 for a face that keeps every electron's velocity along it, and 1 for a diffuse one, and it passes 1 where electrons are turned back. One minus it is the specularity that gives a thick film the same resistivity under Fuchs' boundary condition on this crystal's own Fermi surface. That isn't the one that the free-electron formula would fit, nor the share that keeps its wavevector. The added resistivity times the thickness is for one such face on a film that is much thicker than the mean free path, and doesn't depend on that path. Both are means over the current's directions in the face, unless one is named. A point defect's cross-section is the rise in drift_lost over the flat bare face's, times the area for each defect. The atoms are frozen. Left out are roughness on scales beyond the cell, any conduction by surface states or by a covering layer itself, collisions while an electron lingers at the face, and a thin film's own quantised bands. This method missed its lab check. The main method differed from 14 measured rises in resistivity of thin single-crystal films, of 6 elemental metals, by a factor of 1.8 on average (all too low), with a guessed roughness or cover and the other face diffuse. In the one magnet it was over fourfold too low. It differed from 12 measured effects of covering or roughening a face by a factor of 2.0 on average, and on differences between one metal's covers did hardly better than predicting none. Nearly all of those measurements are from one laboratory. No compound has a firm check. Earlier calculations of scattering at faces missed too. For adsorbates in eight small cells, a cutoff of 570 eV, a thicker slab and a denser self-consistent mesh each moved drift_lost by at most 1.5%, four times the summed k-points by at most 3% (but one bare face's by 7%), and a deeper and finer relaxation by at most 6%. Cells 1.5 times as wide moved it by at most 3% for four rough faces and by +13% for an oxidised one, and raised four lone adsorbates' cross-sections by 0 to 23%. A smearing of 0.2 eV can itself change a face's reflections. Quantum wave packets, in tight-binding models fitted to DFT, were run on wide unrelaxed films 4 to 10 nm thick, with a lifetime of 15 fs. Their rise over the bulk's resistivity was the following multiple of this model's for the same finite film: 1.07 to 1.4 for rough Cu(111) and Cu(100), 1.4 to 1.6 for rough Rh(111), 1.6 to 2.4 for rough Mo(100), 0.8 to 0.9 for flat Cu(111), 1.2 to 1.3 for flat Rh(111), and 1.6 to 1.9 for flat Mo(100). On flat Cu(100) they gave a rise of 2 to 4%, where this model gives under 0.5%."], "members": [{"member": "Cu(111)", "note": "So thin a metal can crystallise as it cools, and its scattering then hangs on how its count of atoms fits the cell. Here one sample formed planes, of 11+1+11 atoms. Its two samples' drift_lost differs by 0.18.", "r²SCAN": 0.856, "PBEsol": 0.867, "LAK": 0.847}, {"member": "Al(111)", "note": "So thin a metal can crystallise as it cools, and its scattering then hangs on how its count of atoms fits the cell.", "r²SCAN": 0.951, "PBEsol": 0.963, "LAK": 0.947}, {"member": "Co(0001)"}, {"member": "CoAl(110)"}, {"member": "CoSi2(111), ending in Si that lies 0.77 Å above the next layer, of Co", "note": "So thin a metal can crystallise as it cools, and its scattering then hangs on how its count of atoms fits the cell.", "r²SCAN": 0.737, "PBEsol": 0.761, "LAK": 0.715}, {"member": "CuAl2(110), ending in Al that lies 1.35 Å above the next layer, of Al (cut 1)", "note": "So thin a metal can crystallise as it cools, and its scattering then hangs on how its count of atoms fits the cell. Its own record has a further doubt.", "r²SCAN": 0.936, "PBEsol": 0.94, "LAK": 0.925}, {"member": "Ir(111)", "note": "So thin a metal can crystallise as it cools, and its scattering then hangs on how its count of atoms fits the cell. Here each sample formed planes, of 13+13+1 or 13+14 atoms.", "r²SCAN": 0.734, "PBEsol": 0.751, "LAK": 0.721, "PBEsol+SOC": 0.746}, {"member": "IrAl(110)", "note": "So thin a metal can crystallise as it cools, and its scattering then hangs on how its count of atoms fits the cell. Here each sample formed planes, of 12+12+2 atoms. Its own record has a further doubt."}, {"member": "Mo(110)", "note": "So thin a metal can crystallise as it cools, and its scattering then hangs on how its count of atoms fits the cell. Here each sample formed planes, of 16+16 atoms. The two samples have the same energy within 5 meV, and are probably one ordered structure, so their mean isn't one over disorder.", "r²SCAN": 0.089, "PBEsol": 0.076, "LAK": 0.089}, {"member": "NiAl(110)", "note": "So thin a metal can crystallise as it cools, and its scattering then hangs on how its count of atoms fits the cell. Here each sample formed planes, of 12+12 atoms.", "r²SCAN": 0.662, "PBEsol": 0.623, "LAK": 0.665}, {"member": "NiSi(010)", "note": "So thin a metal can crystallise as it cools, and its scattering then hangs on how its count of atoms fits the cell. Its two samples' drift_lost differs by 0.11.", "r²SCAN": 0.861, "PBEsol": 0.873, "LAK": 0.84}, {"member": "NiSi2(111), ending in Si that lies 0.78 Å above the next layer, of Ni", "note": "So thin a metal can crystallise as it cools, and its scattering then hangs on how its count of atoms fits the cell.", "r²SCAN": 0.764, "PBEsol": 0.776, "LAK": 0.773}, {"member": "Rh(111)", "note": "So thin a metal can crystallise as it cools, and its scattering then hangs on how its count of atoms fits the cell. Here each sample formed planes, of 13+13 atoms. The two samples have the same energy within 5 meV, and are probably one ordered structure, so their mean isn't one over disorder.", "r²SCAN": 0.789, "PBEsol": 0.789, "LAK": 0.808}, {"member": "RhAl(110)", "note": "So thin a metal can crystallise as it cools, and its scattering then hangs on how its count of atoms fits the cell. Here each sample formed planes, of 12+12+2 atoms. The two samples have the same energy within 5 meV, and are probably one ordered structure, so their mean isn't one over disorder. Its own record has a further doubt."}, {"member": "Ru(0001)", "note": "So thin a metal can crystallise as it cools, and its scattering then hangs on how its count of atoms fits the cell. Here each sample formed planes, of 13+13 atoms.", "r²SCAN": 0.623, "PBEsol": 0.615, "LAK": 0.635}, {"member": "TiSi2(001)", "note": "In this cell the flat bare face is reconstructed, with its outermost atoms 0.16 Å rms off the crystal's period. It may differ in another cell or when warm. So thin a metal can crystallise as it cools, and its scattering then hangs on how its count of atoms fits the cell. Here one sample formed planes, of 1+18+20+2 atoms.", "r²SCAN": 0.823, "PBEsol": 0.82, "LAK": 0.826}, {"member": "W(110)", "note": "So thin a metal can crystallise as it cools, and its scattering then hangs on how its count of atoms fits the cell. Here each sample formed planes, of 16+16 atoms. The two samples have the same energy within 5 meV, and are probably one ordered structure, so their mean isn't one over disorder.", "r²SCAN": 0.022, "PBEsol": 0.032, "LAK": 0.015, "PBEsol+SOC": 0.036}]}, {"quantity": "one face's added resistivity times the film's thickness, in µΩ cm nm", "methods_and_checks": ["Plane-wave PAW DFT in the DFT code gave the probabilities with which the face reflects each Bloch state at the Fermi level of a half-infinite crystal into each other one. Boltzmann's equation then gave what that costs a current along the face, with the crystal's own band velocities and one mean free path for all states. Nothing is fitted. Structures were relaxed in r²SCAN (with rVV10 under a sheet), in cells about 1 nm wide, but for steps and ordered layers. A learned potential first relaxed any defects and roughness, and annealed or melted any cover that was laid at random, which may have ordered. All methods share those structures. Faces and their endings were chosen by their geometry, and not by their energies. drift_lost is 0 for a face that keeps every electron's velocity along it, and 1 for a diffuse one, and it passes 1 where electrons are turned back. One minus it is the specularity that gives a thick film the same resistivity under Fuchs' boundary condition on this crystal's own Fermi surface. That isn't the one that the free-electron formula would fit, nor the share that keeps its wavevector. The added resistivity times the thickness is for one such face on a film that is much thicker than the mean free path, and doesn't depend on that path. Both are means over the current's directions in the face, unless one is named. A point defect's cross-section is the rise in drift_lost over the flat bare face's, times the area for each defect. The atoms are frozen. Left out are roughness on scales beyond the cell, any conduction by surface states or by a covering layer itself, collisions while an electron lingers at the face, and a thin film's own quantised bands. This method missed its lab check. The main method differed from 14 measured rises in resistivity of thin single-crystal films, of 6 elemental metals, by a factor of 1.8 on average (all too low), with a guessed roughness or cover and the other face diffuse. In the one magnet it was over fourfold too low. It differed from 12 measured effects of covering or roughening a face by a factor of 2.0 on average, and on differences between one metal's covers did hardly better than predicting none. Nearly all of those measurements are from one laboratory. No compound has a firm check. Earlier calculations of scattering at faces missed too. For adsorbates in eight small cells, a cutoff of 570 eV, a thicker slab and a denser self-consistent mesh each moved drift_lost by at most 1.5%, four times the summed k-points by at most 3% (but one bare face's by 7%), and a deeper and finer relaxation by at most 6%. Cells 1.5 times as wide moved it by at most 3% for four rough faces and by +13% for an oxidised one, and raised four lone adsorbates' cross-sections by 0 to 23%. A smearing of 0.2 eV can itself change a face's reflections. Quantum wave packets, in tight-binding models fitted to DFT, were run on wide unrelaxed films 4 to 10 nm thick, with a lifetime of 15 fs. Their rise over the bulk's resistivity was the following multiple of this model's for the same finite film: 1.07 to 1.4 for rough Cu(111) and Cu(100), 1.4 to 1.6 for rough Rh(111), 1.6 to 2.4 for rough Mo(100), 0.8 to 0.9 for flat Cu(111), 1.2 to 1.3 for flat Rh(111), and 1.6 to 1.9 for flat Mo(100). On flat Cu(100) they gave a rise of 2 to 4%, where this model gives under 0.5%."], "members": [{"member": "Cu(111)", "note": "So thin a metal can crystallise as it cools, and its scattering then hangs on how its count of atoms fits the cell. Here one sample formed planes, of 11+1+11 atoms. Its two samples' drift_lost differs by 0.18.", "r²SCAN": 9.99, "PBEsol": 10.01, "LAK": 9.94}, {"member": "Al(111)", "note": "So thin a metal can crystallise as it cools, and its scattering then hangs on how its count of atoms fits the cell.", "r²SCAN": 9.01, "PBEsol": 8.6, "LAK": 9.16}, {"member": "Co(0001)"}, {"member": "CoAl(110)"}, {"member": "CoSi2(111), ending in Si that lies 0.77 Å above the next layer, of Co", "note": "So thin a metal can crystallise as it cools, and its scattering then hangs on how its count of atoms fits the cell.", "r²SCAN": 13.92, "PBEsol": 14.14, "LAK": 13.62}, {"member": "CuAl2(110), ending in Al that lies 1.35 Å above the next layer, of Al (cut 1)", "note": "So thin a metal can crystallise as it cools, and its scattering then hangs on how its count of atoms fits the cell. Its own record has a further doubt.", "r²SCAN": 12.26, "PBEsol": 11.74, "LAK": 12.43}, {"member": "Ir(111)", "note": "So thin a metal can crystallise as it cools, and its scattering then hangs on how its count of atoms fits the cell. Here each sample formed planes, of 13+13+1 or 13+14 atoms.", "r²SCAN": 4.31, "PBEsol": 4.41, "LAK": 4.27, "PBEsol+SOC": 4.65}, {"member": "IrAl(110)", "note": "So thin a metal can crystallise as it cools, and its scattering then hangs on how its count of atoms fits the cell. Here each sample formed planes, of 12+12+2 atoms. Its own record has a further doubt."}, {"member": "Mo(110)", "note": "So thin a metal can crystallise as it cools, and its scattering then hangs on how its count of atoms fits the cell. Here each sample formed planes, of 16+16 atoms. The two samples have the same energy within 5 meV, and are probably one ordered structure, so their mean isn't one over disorder.", "r²SCAN": 0.93, "PBEsol": 0.78, "LAK": 0.97}, {"member": "NiAl(110)", "note": "So thin a metal can crystallise as it cools, and its scattering then hangs on how its count of atoms fits the cell. Here each sample formed planes, of 12+12 atoms.", "r²SCAN": 9.16, "PBEsol": 8.58, "LAK": 9.25}, {"member": "NiSi(010)", "note": "So thin a metal can crystallise as it cools, and its scattering then hangs on how its count of atoms fits the cell. Its two samples' drift_lost differs by 0.11.", "r²SCAN": 18.68, "PBEsol": 18.97, "LAK": 18.27}, {"member": "NiSi2(111), ending in Si that lies 0.78 Å above the next layer, of Ni", "note": "So thin a metal can crystallise as it cools, and its scattering then hangs on how its count of atoms fits the cell.", "r²SCAN": 23.17, "PBEsol": 21.98, "LAK": 24.23}, {"member": "Rh(111)", "note": "So thin a metal can crystallise as it cools, and its scattering then hangs on how its count of atoms fits the cell. Here each sample formed planes, of 13+13 atoms. The two samples have the same energy within 5 meV, and are probably one ordered structure, so their mean isn't one over disorder.", "r²SCAN": 4.09, "PBEsol": 4.12, "LAK": 4.18}, {"member": "RhAl(110)", "note": "So thin a metal can crystallise as it cools, and its scattering then hangs on how its count of atoms fits the cell. Here each sample formed planes, of 12+12+2 atoms. The two samples have the same energy within 5 meV, and are probably one ordered structure, so their mean isn't one over disorder. Its own record has a further doubt."}, {"member": "Ru(0001)", "note": "So thin a metal can crystallise as it cools, and its scattering then hangs on how its count of atoms fits the cell. Here each sample formed planes, of 13+13 atoms.", "r²SCAN": 4.45, "PBEsol": 4.42, "LAK": 4.55}, {"member": "TiSi2(001)", "note": "In this cell the flat bare face is reconstructed, with its outermost atoms 0.16 Å rms off the crystal's period. It may differ in another cell or when warm. So thin a metal can crystallise as it cools, and its scattering then hangs on how its count of atoms fits the cell. Here one sample formed planes, of 1+18+20+2 atoms.", "r²SCAN": 13.52, "PBEsol": 13.53, "LAK": 13.52}, {"member": "W(110)", "note": "So thin a metal can crystallise as it cools, and its scattering then hangs on how its count of atoms fits the cell. Here each sample formed planes, of 16+16 atoms. The two samples have the same energy within 5 meV, and are probably one ordered structure, so their mean isn't one over disorder.", "r²SCAN": 0.31, "PBEsol": 0.43, "LAK": 0.25, "PBEsol+SOC": 0.57}]}]}